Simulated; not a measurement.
{"formula": "La2Ag6In", "space_group": "P-3m1", "property": "Bader charges", "method": {"name": "r²SCAN, with Bader's analysis of the density", "program": "our DFT code", "known_error": "In our tests on over 100 crystals, our DFT code's and VASP's mean charges of an element differed by 0.01 e in the median, and by about 0.3 e at most, in perchlorates, where our DFT code's match a calculation with all the electrons."}, "notes": ["A Bader charge is not an oxidation state: in a salt it's usually smaller, and in an alloy it also counts how the atoms share the space.", "Our own script averages the atoms' charges, and gives any maximum of the density on a bond between two like atoms of a non-metal or metalloid to those atoms.", "Electrons between the atoms, as in an electride, count as an atom's unless the density has a maximum there."], "values": {"mean_charges_e": {"La": 1.51, "Ag": -0.48, "In": -0.16}, "mean_basin_volumes_Å3": {"La": 23.8, "Ag": 22.1, "In": 24.1}}, "structure": {"cell": {"a": 6.161, "c": 6.209}, "sites": [["La", "2d", "1/3", "2/3", 0.1563], ["Ag", "6i", 0.181, 0.819, 0.6629], ["In", "1a", 0, 0, 0]], "relaxed_in": "r²SCAN", "starting_structure": "a calculated one from the Alexandria database"}, "ground_state": {"method": "r²SCAN", "program": "our DFT code", "energy_above_hull_meV_per_atom": 55, "magnetic_order": "none"}, "run_times": {"this_property": ["Our DFT code, r²SCAN single point with Bader charges (9 atoms, 486 k-points): 26 s on 4 vCPUs (AMD EPYC)."]}}